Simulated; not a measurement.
{"formula": "Pb3Cu2I8", "space_group": "C2/m", "property": "Bader charges", "method": {"name": "r²SCAN+rVV10, with Bader's analysis of the density", "program": "our DFT code", "known_error": "In our tests on over 100 crystals, our DFT code's and VASP's mean charges of an element differed by 0.01 e in the median, and by about 0.3 e at most, in perchlorates, where our DFT code's match a calculation with all the electrons."}, "notes": ["Sites are numbered by element in the order of the structure's list, and are given only where an element's atoms differ by 0.05 e or more.", "A Bader charge is not an oxidation state: in a salt it's usually smaller, and in an alloy it also counts how the atoms share the space.", "Our own script averages the atoms' charges, and gives any maximum of the density on a bond between two like atoms of a non-metal or metalloid to those atoms.", "The values leave out spin–orbit coupling.", "The remaining notes are on the crystal's structure and ground state.", "r²SCAN binds monovalent Cu in halides too weakly against divalent Cu and the metal, by 0.3 to 0.5 eV for each Cu atom in our tests against measurement. So it makes the real CuCl, CuBr and CuI unstable, and halides with less Cu too stable.", "r²SCAN+rVV10 puts Cu's and Ag's filled d levels too high, so such a compound's gap is typically 1 to 2 eV too narrow, and can close.", "With spin–orbit coupling a gap in r²SCAN+rVV10 is usually too narrow, so it needn't be nearer the real one than the gap without."], "values": {"mean_charges_e": {"Pb": 0.98, "Cu": 0.36, "I": -0.46}, "charges_of_unlike_sites_e": {"I1": -0.5, "I2": -0.44, "I3": -0.45}, "mean_basin_volumes_Å3": {"Pb": 26.7, "Cu": 16.6, "I": 47.4}}, "structure": {"cell": {"a": 15.21, "b": 8.964, "c": 7.748, "beta": 109.91}, "sites": [["Pb", "2a", 0, 0, 0], ["Pb", "4h", 0, 0.2557, 0.5], ["Cu", "4i", 0.4056, 0, 0.9366], ["I", "4i", 0.1329, 0, 0.7513], ["I", "4i", 0.3672, 0, 0.2315], ["I", "8j", 0.1306, 0.2593, 0.2484]], "relaxed_in": "r²SCAN+rVV10", "starting_structure": "a calculated one from the Alexandria database"}, "ground_state": {"method": "r²SCAN+rVV10", "program": "our DFT code", "energy_above_hull_meV_per_atom": 35, "magnetic_order": "none"}, "run_times": {"this_property": ["Our DFT code, r²SCAN+rVV10 single point with Bader charges (13 atoms, 96 k-points): 25 s on 16 vCPUs (Intel Xeon)."]}}